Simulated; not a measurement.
{"formula": "LaAg2TeO6", "space_group": "P2_1/c", "property": "band gap", "method": {"name": "HSE06, without phonons or spin–orbit coupling", "program": "dft", "known_error": "In our tests HSE06 and r²SCAN disagreed on which magnets are half-metals, as on Co₂MnSi and Co₂FeSi, and we have no test of one spin's gap against measurement."}, "notes": ["HSE06 exaggerates a metal's splitting of the spins, and can make a half-metal of one that really has no such gap, or no moments.", "The calculation keeps the crystal's symmetry, so it could miss a gap that needs orbitals or charges to order, or atoms to pair.", "The remaining notes are on the crystal's structure and ground state.", "Without a U, r²SCAN can turn an insulating oxide or halide with moments into a metal.", "r²SCAN can give a metal moments that are too large, or that the real one lacks, and can choose the wrong order."], "caution": "The crystal's structure or ground state is in some doubt; see the notes after the results.", "values": {"band_gap_eV": 0.0, "gap_of_one_spin_eV": 3.25, "sizes_of_the_largest_moments_within_atomic_spheres_μB": {"Ag": 0.22, "O": 0.18}}, "structure": {"cell": {"a": 5.606, "b": 5.925, "c": 9.893, "beta": 123.61}, "sites": [["Ag", "4e", 0.2481, 0.0548, 0.7349], ["La", "2a", 0, 0, 0], ["Te", "2d", 0.5, 0, 0.5], ["O", "4e", 0.1561, 0.0839, 0.2875], ["O", "4e", 0.2785, 0.6833, 0.0486], ["O", "4e", 0.4245, 0.2459, 0.094]], "relaxed_in": "r²SCAN", "starting_structure": "a calculated one from the Alexandria database"}, "ground_state": {"method": "r²SCAN", "program": "dft", "energy_above_hull_meV_per_atom": 72, "band_gap_eV": 0.0, "band_gap_with_spin_orbit_eV": 0.0, "magnetic_order": "ferromagnetic", "kind_of_order_is_decided_in_this_method": false}, "notes_on_the_results": {"notes": ["The valence and conduction bands overlap, by at least 0.11 eV.", "It is a half-metal in HSE06: the majority spin has a gap of 3.25 eV, with the Fermi level about 0.6 eV above the gap's lower edge.", "In r²SCAN it is a half-metal too.", "The remaining notes are on the crystal's structure and ground state.", "The magnetic order is undecided, since the lowest states are too close to rank with confidence."]}, "run_times": {"this_property": ["HSE06 single point with band energies (20 atoms, 60 k-points, bands at 14 k-points, spin-polarised): 1.7 min on 16 vCPUs (AMD EPYC).", "PBEsol+U single point (20 atoms, 12 k-points, spin-polarised): 10 s on 4 vCPUs (AMD EPYC).", "HSE06 single point (20 atoms, 60 k-points, spin-polarised): 75 s on 16 vCPUs (AMD EPYC).", "Together these used 48 vCPU-minutes."]}}